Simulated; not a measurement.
{"property": "how strain changes a point defect's energies", "host": "fcc Al", "formula": "Al", "defect": "vanadium on a site of Al", "symbol": "V_Al", "method": "Plane-wave PAW DFT, in a supercell of 108 sites with 8×8×8 k-points, Methfessel–Paxton smearing of 0.2 eV and the defect's own symmetry, at 0 K and without vibrations, dispersion or spin–orbit coupling. It started on that site and was rattled and relaxed, and no other site was searched. PBEsol relaxed the atoms to 0.005 eV/Å without strain, and to 0.01 at each strain of the series. r²SCAN and RPBE each moved the atoms again, without strain. Each method has its own lattice and elastic constants, and its cutoff's middle is 390 eV in PBEsol, 450 eV in r²SCAN and 390 eV in RPBE. Each relaxed cell was searched for lower electronic states of that symmetry. A strained one starts from the unstrained structure and magnetic order, so another form may come lower under strain. Dipoles come from the stress less the perfect supercell's, averaged over the defect's own symmetry.", "known_error": "On about 4×4×4 k-points the main method (PBEsol, or RPBE in Fe, Co and Ni) missed 63 measured volumes of solutes and vacancies in elemental metals by just over 25% of their mean size on average, with every clear sign right, which narrowly fails a mark that was set beforehand. It was worst in iron and for both vacancies that were checked, whose contractions came out about twice the measured ones. No compound was checked. The series' departures from straight lines depend on the k-mesh, and are unsure.", "definitions": "Strain and stress are positive in tension. The conventional cell's a lies along x and its b in the plane of x and y, and tensors are listed as xx, yy, zz, yz, xz and xy. The elastic dipole is minus the formation energy's slope in the strain, with the atoms' chemical potentials fixed. The relaxation volume is that energy's slope in the pressure, where 1 Å³ is 6.24 meV/GPa. It's the crystal's change of volume at a fixed number of sites. An atom's listed neighbours are only its nearest, and may leave out bonds that are over about a tenth longer. Under biaxial strain the crystal is a film on the named plane with a free face, and under uniaxial stress a bar along the named direction with free sides, both by linear elasticity.", "notes": [], "host_crystal": {"space_group": "Fm-3m", "a_b_c_Å": {"PBEsol": [4.015, 4.015, 4.015], "r²SCAN": [3.994, 3.994, 3.994], "RPBE": [4.065, 4.065, 4.065]}, "volume_per_atom_Å3": {"PBEsol": 16.18, "r²SCAN": 15.93, "RPBE": 16.8}, "bulk_modulus_GPa": {"PBEsol": 82, "r²SCAN": 92, "RPBE": 76}, "elastic_constants_in_PBEsol_GPa": {"C11": 118, "C12": 64, "C44": 36}}, "structure_in_PBEsol": {"point_group_within_0.04_Å": "m-3m", "in_words": "One V has 12 Al at 2.76 Å, and lies on a site of Al, which in the perfect crystal has 12 neighbours at a mean 2.84 Å.", "nearest_atoms_Å": ["V 0.00 0.00 0.00", "Al 1.96 1.96 0.00", "Al 1.96 0.00 1.96", "Al 1.96 0.00 -1.96", "Al -1.96 1.96 0.00", "Al -1.96 -1.96 0.00", "Al 0.00 -1.96 -1.96", "Al -1.96 0.00 1.96", "Al 0.00 1.96 1.96", "Al 0.00 -1.96 1.96", "Al 1.96 -1.96 0.00", "Al -1.96 0.00 -1.96", "Al 0.00 1.96 -1.96"]}, "change_in_the_cell's_moment_μB": {"PBEsol": 0.0, "r²SCAN": 2.1, "RPBE": 1.0}, "guest's_moment_μB": {"PBEsol": 0.0, "r²SCAN": 1.7, "RPBE": 0.9}, "Bader_charges_and_volumes_in_PBEsol": "V +0.14 e and 14.5 Å³", "elastic_dipole_eV": {"PBEsol": [-3.2, -3.2, -3.2, 0.0, 0.0, 0.0], "r²SCAN": [-1.7, -1.7, -1.7, 0.0, 0.0, 0.0], "RPBE": [-2.7, -2.7, -2.7, 0.0, 0.0, 0.0]}, "relaxation_volume_Å3": {"PBEsol": -6.3, "r²SCAN": -3.0, "RPBE": -5.8}, "slopes_of_the_formation_energy": {"meV_per_%_of_biaxial_strain": {"(1 1 1)": {"PBEsol": 36, "r²SCAN": 20, "RPBE": 30}}, "meV_per_%_of_strain_under_uniaxial_stress": {"[1 0 0]": {"PBEsol": 10, "r²SCAN": 6, "RPBE": 8}}}, "agreement_of_the_methods": "Each of the defect's volumes and slopes has 3 methods. Of the 3 that aren't close to zero, they agree on every sign, and their range is a median 43% of the largest size.", "series_in_PBEsol": {"hydrostatic_pressure": {"volume_change_%": [-1.5, 0.0, 1.5], "pressure_GPa": [1.28, 0.0, -1.19], "defect": {"change_in_formation_energy_meV": [-48, 0, 49], "mean_distance_from_V_to_its_12_nearest_Al_Å": [2.753, 2.764, 2.776]}}, "biaxial_strain_on_(1 1 1)": {"strain_%": [-2.0, -1.0, 0.0, 1.0, 2.0], "stress_GPa": [-3.16, -1.48, 0.0, 1.28, 2.36], "volume_change_per_unit_strain": 1.12, "defect": {"change_in_formation_energy_meV": [-79, -36, 0, 41, 79], "mean_distance_from_V_to_its_12_nearest_Al_Å": [2.747, 2.757, 2.764, 2.771, 2.78]}}, "uniaxial_stress_along_[1 0 0]": {"strain_%": [-1.0, 0.0, 1.0], "stress_GPa": [-0.74, 0.0, 0.73], "volume_change_per_unit_strain": 0.3, "defect": {"change_in_formation_energy_meV": [-9, 0, 10], "mean_distance_from_V_to_its_12_nearest_Al_Å": [2.763, 2.764, 2.767]}}}, "run_times": ["PBEsol relaxation, in the DFT code (108 atoms): 38 s on 32 vCPUs (AMD EPYC 9755).", "PBEsol relaxation and search for lower states of the perfect supercell, in the DFT code (108 atoms): 41 s on 16 vCPUs (AMD EPYC).", "PBEsol relaxation and search for lower states, in the DFT code (108 atoms): 214 s on 32 vCPUs (Intel Xeon).", "PBEsol relaxations and searches for lower states under strain of the perfect supercell, in the DFT code, 3 runs (108 atoms): 75 to 304 s each on 16 vCPUs (AMD EPYC).", "PBEsol relaxations and searches for lower states under strain, in the DFT code, 3 runs (108 atoms): 403 to 3,606 s each on 32 vCPUs (AMD EPYC 9755, Intel Xeon).", "r²SCAN relaxation and search for lower states of the perfect supercell, in the DFT code (108 atoms): 57 s on 16 vCPUs (AMD EPYC).", "r²SCAN relaxation and search for lower states, in the DFT code (108 atoms): 109 s on 32 vCPUs (AMD EPYC).", "RPBE relaxation and search for lower states of the perfect supercell, in the DFT code (108 atoms): 39 s on 16 vCPUs (AMD EPYC).", "RPBE relaxation and search for lower states, in the DFT code (108 atoms): 220 s on 32 vCPUs (AMD EPYC 9755)."]}